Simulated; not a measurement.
{"series": "A free film of tetragonal (P4₂/nmc) ZrO2 with (100) faces, 8 layers of cations thick, at its crystal's own lattice, bare", "what_changes": "the cell, in which a larger one allows more reconstructions", "about": "These values are gathered from the members' own records, and the series may have further members that aren't given here. A pair of members is compared in the methods that have both. The methods disagree on it if two put it in opposite orders, each by more than any stated margin, and it's otherwise too close to tell if one is within that margin. Signs are counted likewise. A percentage is null where the mean size is within the margin. Agreement between methods doesn't show that they're right.", "quantities": [{"quantity": "the mean surface energy of its two faces, in J/m²", "methods_and_checks": ["Single points, in VASP unless another code is named, on r²SCAN+rVV10 structures that the learned potential PET-MAD searched, at 0 K with static nuclei. One-shot HSE06 is HSE06's energy and levels on r²SCAN+rVV10's orbitals, without self-consistency. r²SCAN+rVV10's bare surface energies, as means over Wulff shapes, against 17 measured on oxides, nearly all by calorimetry on powders: 28% off on average (our mark is 25%), and 7 are too large in size; the changes between them are 79% off (mark 50%), and 37 of 49 go the right way. This missed our marks. The measurements disagree too: monoclinic ZrO2 has 3.45 J/m² by its heat of solution (Radha et al., 2009), and 1.93 by that of adsorbing water (Drazin and Castro, 2015). r²SCAN+rVV10's shifts of the outer atoms, against 18 from diffraction on TiO2, Al2O3, MgO and ZnO: 64% off on average (our mark is 40%), and 12 are too large in size; 16 of 18 have the right sign. This missed our marks. A search with twice the effort, from another seed, found a lower form, by over 0.02 J/m², in 0 of 40 bare films that keep their phase. The largest gain was 0.00 J/m², or 0% of their mean surface energy. The records give the forms so found, but a film with no such start may have missed as much."], "members": [{"member": "1×1", "note": "It has left its phase, as it was cut."}, {"member": "1×2", "note": "A film that we count as having left this phase is 0.22 J/m² lower in r²SCAN+rVV10. Any faces with which it leaves its phase are passed over, so its faces needn't be those that it has at other thicknesses.", "r²SCAN+rVV10": 1.805, "r²SCAN": 1.558, "PBEsol": 1.464, "LDA": 1.728, "one-shot HSE06": 1.46}, {"member": "2×1", "note": "A film that we count as having left this phase is 0.38 J/m² lower in r²SCAN+rVV10. Any faces with which it leaves its phase are passed over, so its faces needn't be those that it has at other thicknesses.", "r²SCAN+rVV10": 1.925, "r²SCAN": 1.668, "PBEsol": 1.582, "LDA": 1.873, "one-shot HSE06": 1.556}], "agreement": {"margin": 0.02, "all methods": {"on_each_member's_sign": {"agree": 2, "disagree": 0}, "on_each_pair's_order": {"agree": 1, "disagree": 0}}, "r²SCAN against r²SCAN+rVV10": {"on_each_member's_sign": {"agree": 2, "disagree": 0}, "on_each_pair's_order": {"agree": 1, "disagree": 0}, "mean_difference": -0.252, "mean_absolute_difference_as_percent_of_the_mean_size": 13.5, "mean_absolute_difference_in_changes_between_members_as_percent_of_their_mean_size": 8.3}, "PBEsol against r²SCAN+rVV10": {"on_each_member's_sign": {"agree": 2, "disagree": 0}, "on_each_pair's_order": {"agree": 1, "disagree": 0}, "mean_difference": -0.342, "mean_absolute_difference_as_percent_of_the_mean_size": 18.3, "mean_absolute_difference_in_changes_between_members_as_percent_of_their_mean_size": 1.7}, "LDA against r²SCAN+rVV10": {"on_each_member's_sign": {"agree": 2, "disagree": 0}, "on_each_pair's_order": {"agree": 1, "disagree": 0}, "mean_difference": -0.0645, "mean_absolute_difference_as_percent_of_the_mean_size": 3.5, "mean_absolute_difference_in_changes_between_members_as_percent_of_their_mean_size": 20.8}, "one-shot HSE06 against r²SCAN+rVV10": {"on_each_member's_sign": {"agree": 2, "disagree": 0}, "on_each_pair's_order": {"agree": 1, "disagree": 0}, "mean_difference": -0.357, "mean_absolute_difference_as_percent_of_the_mean_size": 19.1, "mean_absolute_difference_in_changes_between_members_as_percent_of_their_mean_size": 20.0}}}, {"quantity": "the film's energy over the compound's usual crystal, in meV per cation", "methods_and_checks": ["Single points, in VASP unless another code is named, on r²SCAN+rVV10 structures that the learned potential PET-MAD searched, at 0 K with static nuclei. One-shot HSE06 is HSE06's energy and levels on r²SCAN+rVV10's orbitals, without self-consistency. r²SCAN+rVV10's bare surface energies, as means over Wulff shapes, against 17 measured on oxides, nearly all by calorimetry on powders: 28% off on average (our mark is 25%), and 7 are too large in size; the changes between them are 79% off (mark 50%), and 37 of 49 go the right way. This missed our marks. The measurements disagree too: monoclinic ZrO2 has 3.45 J/m² by its heat of solution (Radha et al., 2009), and 1.93 by that of adsorbing water (Drazin and Castro, 2015). r²SCAN+rVV10's shifts of the outer atoms, against 18 from diffraction on TiO2, Al2O3, MgO and ZnO: 64% off on average (our mark is 40%), and 12 are too large in size; 16 of 18 have the right sign. This missed our marks. A search with twice the effort, from another seed, found a lower form, by over 0.02 J/m², in 0 of 40 bare films that keep their phase. The largest gain was 0.00 J/m², or 0% of their mean surface energy. The records give the forms so found, but a film with no such start may have missed as much."], "members": [{"member": "1×1", "note": "It has left its phase, as it was cut.", "r²SCAN+rVV10": 522.7, "r²SCAN": 462.7, "PBEsol": 427.0, "LDA": 481.2, "one-shot HSE06": 436.6, "HSE06": 435.0}, {"member": "1×2", "note": "A film that we count as having left this phase is 0.22 J/m² lower in r²SCAN+rVV10. Any faces with which it leaves its phase are passed over, so its faces needn't be those that it has at other thicknesses.", "r²SCAN+rVV10": 587.6, "r²SCAN": 534.7, "PBEsol": 506.1, "LDA": 559.1, "one-shot HSE06": 522.7}, {"member": "2×1", "note": "A film that we count as having left this phase is 0.38 J/m² lower in r²SCAN+rVV10. Any faces with which it leaves its phase are passed over, so its faces needn't be those that it has at other thicknesses.", "r²SCAN+rVV10": 622.7, "r²SCAN": 566.5, "PBEsol": 540.6, "LDA": 601.5, "one-shot HSE06": 550.8}], "agreement": {"margin": 3.0, "all methods": {"on_each_member's_sign": {"agree": 3, "disagree": 0}, "on_each_pair's_order": {"agree": 3, "disagree": 0}}, "r²SCAN against r²SCAN+rVV10": {"on_each_member's_sign": {"agree": 3, "disagree": 0}, "on_each_pair's_order": {"agree": 3, "disagree": 0}, "mean_difference": -56.4, "mean_absolute_difference_as_percent_of_the_mean_size": 9.8, "mean_absolute_difference_in_changes_between_members_as_percent_of_their_mean_size": 7.1}, "PBEsol against r²SCAN+rVV10": {"on_each_member's_sign": {"agree": 3, "disagree": 0}, "on_each_pair's_order": {"agree": 3, "disagree": 0}, "mean_difference": -86.4, "mean_absolute_difference_as_percent_of_the_mean_size": 15.0, "mean_absolute_difference_in_changes_between_members_as_percent_of_their_mean_size": 14.2}, "LDA against r²SCAN+rVV10": {"on_each_member's_sign": {"agree": 3, "disagree": 0}, "on_each_pair's_order": {"agree": 3, "disagree": 0}, "mean_difference": -30.4, "mean_absolute_difference_as_percent_of_the_mean_size": 5.3, "mean_absolute_difference_in_changes_between_members_as_percent_of_their_mean_size": 20.3}, "one-shot HSE06 against r²SCAN+rVV10": {"on_each_member's_sign": {"agree": 3, "disagree": 0}, "on_each_pair's_order": {"agree": 3, "disagree": 0}, "mean_difference": -74.3, "mean_absolute_difference_as_percent_of_the_mean_size": 12.9, "mean_absolute_difference_in_changes_between_members_as_percent_of_their_mean_size": 21.2}}}, {"quantity": "the film's gap, in eV", "methods_and_checks": ["Single points, in VASP unless another code is named, on r²SCAN+rVV10 structures that the learned potential PET-MAD searched, at 0 K with static nuclei. One-shot HSE06 is HSE06's energy and levels on r²SCAN+rVV10's orbitals, without self-consistency. The crystals' ionisation energies in HSE06, one-shot or self-consistent, against 9 from photoemission on oxides and GaN: 7% off on average (our mark is 10%), and 3 are too large in size; the changes between them are 71% off (mark 50%), and 24 of 27 go the right way. This missed our marks. A search with twice the effort, from another seed, found a lower form, by over 0.02 J/m², in 0 of 40 bare films that keep their phase. The largest gain was 0.00 J/m², or 0% of their mean surface energy. The records give the forms so found, but a film with no such start may have missed as much. One-shot gaps are wider than self-consistent ones by 10% in TiO2, 32% in CeO2, and within 5% of them in our other compounds that had both."], "members": [{"member": "1×1", "note": "It has left its phase, as it was cut.", "r²SCAN+rVV10": 4.02, "one-shot HSE06": 5.2, "HSE06": 5.1}, {"member": "1×2", "note": "A film that we count as having left this phase is 0.22 J/m² lower in r²SCAN+rVV10. Any faces with which it leaves its phase are passed over, so its faces needn't be those that it has at other thicknesses.", "r²SCAN+rVV10": 3.51, "one-shot HSE06": 4.7}, {"member": "2×1", "note": "A film that we count as having left this phase is 0.38 J/m² lower in r²SCAN+rVV10. Any faces with which it leaves its phase are passed over, so its faces needn't be those that it has at other thicknesses.", "r²SCAN+rVV10": 3.01, "one-shot HSE06": 4.28}], "agreement": {"margin": 0.05, "all methods": {"on_each_member's_sign": {"agree": 3, "disagree": 0}, "on_each_pair's_order": {"agree": 3, "disagree": 0}}, "one-shot HSE06 against r²SCAN+rVV10": {"on_each_member's_sign": {"agree": 3, "disagree": 0}, "on_each_pair's_order": {"agree": 3, "disagree": 0}, "mean_difference": 1.21, "mean_absolute_difference_as_percent_of_the_mean_size": 34.5, "mean_absolute_difference_in_changes_between_members_as_percent_of_their_mean_size": 8.9}}}, {"quantity": "the crystal's ionisation energy through the film's faces, as their mean, in eV", "methods_and_checks": ["Single points, in VASP unless another code is named, on r²SCAN+rVV10 structures that the learned potential PET-MAD searched, at 0 K with static nuclei. One-shot HSE06 is HSE06's energy and levels on r²SCAN+rVV10's orbitals, without self-consistency. The crystals' ionisation energies in HSE06, one-shot or self-consistent, against 9 from photoemission on oxides and GaN: 7% off on average (our mark is 10%), and 3 are too large in size; the changes between them are 71% off (mark 50%), and 24 of 27 go the right way. This missed our marks. A search with twice the effort, from another seed, found a lower form, by over 0.02 J/m², in 0 of 40 bare films that keep their phase. The largest gain was 0.00 J/m², or 0% of their mean surface energy. The records give the forms so found, but a film with no such start may have missed as much. One-shot gaps are wider than self-consistent ones by 10% in TiO2, 32% in CeO2, and within 5% of them in our other compounds that had both."], "members": [{"member": "1×1", "note": "It has left its phase, as it was cut."}, {"member": "1×2", "note": "A film that we count as having left this phase is 0.22 J/m² lower in r²SCAN+rVV10. Any faces with which it leaves its phase are passed over, so its faces needn't be those that it has at other thicknesses.", "r²SCAN+rVV10": 6.88, "one-shot HSE06": 7.6}, {"member": "2×1", "note": "A film that we count as having left this phase is 0.38 J/m² lower in r²SCAN+rVV10. Any faces with which it leaves its phase are passed over, so its faces needn't be those that it has at other thicknesses.", "r²SCAN+rVV10": 7.68, "one-shot HSE06": 8.4}], "agreement": {"margin": 0.05, "one-shot HSE06 against r²SCAN+rVV10": {"on_each_member's_sign": {"agree": 2, "disagree": 0}, "on_each_pair's_order": {"agree": 1, "disagree": 0}, "mean_difference": 0.72, "mean_absolute_difference_as_percent_of_the_mean_size": 9.9, "mean_absolute_difference_in_changes_between_members_as_percent_of_their_mean_size": 0.0}}}, {"quantity": "the mean surface stress, in N/m", "methods_and_checks": ["Single points, in VASP unless another code is named, on r²SCAN+rVV10 structures that the learned potential PET-MAD searched, at 0 K with static nuclei. One-shot HSE06 is HSE06's energy and levels on r²SCAN+rVV10's orbitals, without self-consistency. It hasn't been checked against measurements. A search with twice the effort, from another seed, found a lower form, by over 0.02 J/m², in 0 of 40 bare films that keep their phase. The largest gain was 0.00 J/m², or 0% of their mean surface energy. The records give the forms so found, but a film with no such start may have missed as much."], "members": [{"member": "1×1", "note": "It has left its phase, as it was cut."}, {"member": "1×2", "note": "A film that we count as having left this phase is 0.22 J/m² lower in r²SCAN+rVV10. Any faces with which it leaves its phase are passed over, so its faces needn't be those that it has at other thicknesses.", "r²SCAN+rVV10": 4.0}, {"member": "2×1", "note": "A film that we count as having left this phase is 0.38 J/m² lower in r²SCAN+rVV10. Any faces with which it leaves its phase are passed over, so its faces needn't be those that it has at other thicknesses.", "r²SCAN+rVV10": 3.68}]}]}